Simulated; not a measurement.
{"formula": "Cu2NiGeO4", "space_group": "Fmm2", "property": "magnetic moments under pressure", "method": {"name": "r²SCAN+U (U = 2.4 eV on Ni), from cells of slightly less and more volume with the shape and atoms relaxed, at 0 K", "program": "dft", "known_error": "In our tests of r²SCAN on three strongly magnetic metals, the net moment's fall with pressure was within 12% of the measured one in two of them, but three times too small in YFe₂, and in 29 crystals whose d ln m/d ln V was 1 or more, another meta-GGA found no magnetic order in half, and typically differed by a factor of two in the rest."}, "notes": ["The remaining notes are on the crystal's structure and ground state.", "r²SCAN binds monovalent Cu in oxides too weakly against divalent Cu and the metal, by about 0.1 eV for each Cu atom in our test against measurement. So it makes Cu₂O unstable against CuO and Cu, though the real one is stable.", "r²SCAN+U can choose the wrong magnetic order, or give one to a crystal that really has none."], "caution": "Some of these results are doubtful; see the notes after them.", "values": {"log_moment_slope_with_log_volume": -0.08, "hydrostatic_bulk_modulus_GPa": 124}, "structure": {"cell": {"a": 6.141, "b": 6.515, "c": 9.265}, "sites": [["Cu", "8b", 0.25, 0.25, 0], ["Ni", "4a", 0, 0, 0.2225], ["Ge", "4a", 0, 0, 0.7597], ["O", "8c", 0, 0.2193, 0.6481], ["O", "8d", 0.2441, 0, 0.8617]], "relaxed_in": "r²SCAN+U (U = 2.4 eV on Ni)", "starting_structure": "a calculated one from the Alexandria database"}, "ground_state": {"method": "r²SCAN+U", "program": "dft", "energy_above_hull_meV_per_atom": 217, "magnetic_order": "ferromagnetic", "kind_of_order_is_decided_in_this_method": false}, "notes_on_the_results": {"notes": ["With 2% less and more volume (steps of 0.02 in ln V), and the shape and atoms relaxed, in the same magnetic order, the pressure changes by +2.57 and −2.37 GPa, which is a bulk modulus of 124 GPa. Each 1% of volume changes a by 0.45%, b by 0.17% and c by 0.38%.", "The integral of the spin density's size, which is 0.27 μB per atom, changes by +0.16% when squeezed and by −0.17% when stretched, so d ln m/d ln V is −0.08. The net moment doesn't change.", "Its elastic constants didn't settle whether the structure is mechanically stable, and these results are for it with its symmetry kept.", "The remaining notes are on the crystal's structure and ground state.", "Another structure of this formula, one built by analogy with a form of Cu₂NiSnO₄, in space group P2/m, lies 210 meV per atom below the crystal.", "The magnetic order is undecided, since the lowest states are too close to rank with confidence.", "The crystal comes out as a metal with its U, which suits insulators: a U favours moments, and an order of charges or orbitals that would open a gap can be missed."]}, "run_times": {"this_property": ["r²SCAN+U relaxation in a fixed cell, 6 runs (8 atoms, 972 k-points, spin-polarised): from 19 s (2 steps) to 68 s (5 steps) on 16 vCPUs, summing to 4.8 min."]}}